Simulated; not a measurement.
{"material": "amorphous SiO₂/largely crystalline HfO₂ with an oxide layer of 75% V and 25% Ge", "family": "dipole layers between amorphous silica and largely crystalline hafnia", "design": {"dopant": "Ge", "codopant": "V", "share": 75}, "added_cations_1e14_per_cm2": {"Ge": 1.81, "V": 5.44}, "method": "Learned potentials made this structure. NEP89 quenched the two films, and PET-MAD relaxed them, and then, with every mass set to 25 u, melted the middle of the stack at 5000 K, held it at 3200 K for 4.5 ps, cooled it to 1400 K in 9 ps and then to 100 K, and relaxed it. r²SCAN at 500 eV (PAW, Γ point, dipole correction) then relaxed it for up to 12 steps, towards 0.12 eV/Å. Atoms tagged 0 stayed where the potentials put them, and those tagged 2 moved as one body. The undoped stacks' and crystalline oxides' values were calculated beforehand in the DFT code, with the same PAW files. A threshold shift is the vacuum step of a blank, which is the same stack with a layer of HfO₂, less this stack's.", "check_against_measurements": "This method missed its check: for six elements, differences between mean shifts were 0.32 V off, where 0.25 was allowed and predicting no change gives 0.44. That supports a large change's direction, and not its size. The other quantities are unchecked. No measured shift was compared for Ge. No measured shift was compared for V.", "limits": "There is no silicon channel, gate metal or fixed charge, and the layer was put at the interface by hand. The potentials have no explicit long-range electrostatics. PET-MAD's energies favour large dipoles more than r²SCAN's do, so it probably exaggerates differences between layers. The slab's free faces can set its gap. The melt's height is fixed by an assumed volume for each oxide, which the added thickness mostly repeats.", "note": "This is one small glass. Its step scatters from glass to glass by 0.6 to 1.2 V, depending on the layer, so only the mean of many is a prediction. A state's shares are as the DFT code divides it among the atoms, and another division would give other shares.", "zero_of_the_shifts": "The blank only adds HfO₂ to HfO₂, which should shift nothing, yet its vacuum step lies 0.26 ± 0.05 V from that of the stack with no layer, for an unknown cause. So the zero of these shifts is unsure by about that much, and those from the blank were mostly more negative than the measured ones.", "threshold_shift_of_all_cells_V": {"mean": -0.283, "standard_error": 0.065, "cells": 126, "mean_from_the_stack_with_no_layer": -0.012}, "r2SCAN": {"vacuum_step_hafnia_less_silica_eV": -1.347, "slab_gap_eV": 2.207, "highest_filled_state_shares": {"O": 0.95, "Si": 0.0, "Hf": 0.03, "V": 0.02, "Ge": 0.0}, "lowest_empty_state_shares": {"O": 0.22, "Si": 0.01, "Hf": 0.0, "V": 0.77, "Ge": 0.0}, "threshold_shift_V": -0.071, "largest_force_left_eV_per_angstrom": 0.079, "dopants": {"Ge": {"effective_coordination_number": 3.99, "oxygen_bond_angstrom": 1.755, "share_of_its_oxygens_on_Si": 0.62, "share_of_its_oxygens_on_Hf": 0.38}, "V": {"effective_coordination_number": 3.64, "oxygen_bond_angstrom": 1.71, "share_of_its_oxygens_on_Si": 0.3, "share_of_its_oxygens_on_Hf": 0.48}}, "Si_O_Si_bridges": 41, "oxygens_on_one_Si": 14, "O_O_bonds": 0}, "structure_from_the_learned_potentials": {"cell_angstrom": [10.5, 10.5, 30.0], "elements": "O O O O O O Si O O O O O Si Si O O Si O O Si O O Si Si O O O Si O Si Si O O O O O Si O O O Si O O Si Si Si O Si Si Si Si Si O O Si Si O O O O O Si O O Si O O O O O O O Hf O Hf Hf O Hf Hf Hf O Hf O O O O O O O Hf Hf O Hf Hf O O O O Hf O O O Hf O O O O Hf O O O O O Hf O O O Hf Hf Hf O Hf O O O Hf Hf O O O O O O O O O O Hf Hf O O O Hf O V O O O O O V Ge V O O O O O V Ge V V O O O O O O O O O", "tags": "110111010000111101000011111101010110011010100010111110011111100110000001211121212222122121212111212211212112111221112111122221221122122221211122111111111111111111111111111", "positions_angstrom": [[7.87, 4.674, 10.901], [8.596, 0.46, 17.252], [5.738, 10.232, 6.348], [4.132, 6.314, 13.705], [2.424, 3.129, 15.501], [4.373, 1.611, 10.744], [6.43, 6.566, 7.576], [2.536, 4.173, 13.16], [1.25, 0.537, 7.461], [0.655, 1.933, 5.341], [3.642, 8.702, 6.786], [6.142, 5.999, 9.098], [6.78, 2.054, 14.403], [4.977, 6.61, 10.092], [10.065, 1.263, 9.13], [5.802, 10.267, 11.725], [0.728, 7.141, 7.977], [2.275, 2.052, 9.407], [9.621, 7.134, 5.431], [8.644, 1.46, 8.316], [10.139, 5.967, 7.735], [3.02, 0.403, 5.668], [4.892, 7.387, 14.627], [8.457, 10.421, 15.764], [0.744, 5.149, 15.089], [9.378, 2.645, 11.525], [9.615, 6.716, 11.221], [1.505, 3.888, 14.398], [0.461, 9.756, 5.236], [5.069, 8.902, 12.132], [0.999, 1.764, 8.498], [4.215, 5.479, 11.011], [2.16, 6.698, 7.325], [1.044, 7.162, 9.53], [6.825, 2.215, 11.276], [4.944, 6.432, 6.862], [1.363, 0.512, 5.845], [7.957, 2.675, 9.13], [9.856, 0.187, 14.929], [7.773, 0.113, 8.089], [3.421, 0.924, 9.622], [8.379, 9.39, 5.919], [6.278, 6.953, 15.373], [7.14, 9.61, 6.976], [4.124, 10.233, 6.726], [3.674, 7.267, 7.497], [5.525, 1.836, 13.358], [10.28, 2.947, 6.326], [0.643, 7.207, 11.072], [8.584, 5.706, 11.946], [2.098, 9.692, 11.661], [8.032, 3.071, 10.685], [8.266, 9.036, 13.109], [0.056, 8.493, 7.382], [9.87, 8.713, 5.929], [5.593, 1.369, 11.79], [0.818, 8.748, 11.463], [1.682, 6.364, 11.966], [6.285, 3.046, 15.581], [7.47, 6.533, 12.78], [9.451, 4.803, 12.972], [9.252, 5.818, 6.378], [8.962, 2.128, 6.864], [5.517, 7.765, 11.087], [9.479, 3.189, 13.063], [9.746, 4.379, 5.735], [3.961, 7.389, 9.092], [6.796, 8.162, 7.64], [7.65, 5.815, 6.784], [4.055, 0.388, 8.219], [0.745, 3.134, 7.641], [2.631, 10.154, 10.216], [5.193, 6.628, 23.234], [0.298, 4.537, 19.745], [5.17, 0.368, 18.733], [7.106, 7.601, 17.248], [5.192, 2.744, 24.708], [7.058, 8.132, 20.538], [3.443, 4.04, 24.338], [1.598, 0.468, 19.316], [1.693, 2.744, 24.71], [6.944, 9.291, 24.335], [10.443, 0.261, 22.949], [6.943, 2.79, 22.753], [0.126, 9.538, 19.047], [5.195, 7.996, 24.705], [5.193, 10.436, 24.76], [10.345, 1.563, 19.219], [3.441, 2.789, 22.753], [8.902, 5.576, 19.228], [3.443, 9.29, 24.335], [8.696, 1.564, 21.152], [6.941, 4.04, 24.338], [10.231, 2.88, 20.684], [1.866, 9.546, 20.827], [4.252, 1.303, 16.847], [3.443, 0.262, 22.946], [5.145, 7.181, 17.845], [8.691, 6.626, 23.236], [10.446, 8.04, 22.749], [3.102, 6.926, 19.132], [5.182, 4.655, 17.576], [10.443, 9.288, 24.336], [1.654, 1.927, 21.02], [3.444, 5.512, 22.948], [9.324, 7.051, 14.53], [5.163, 1.591, 21.194], [1.692, 6.626, 23.233], [6.053, 2.349, 18.483], [3.775, 8.057, 15.619], [6.987, 6.401, 19.184], [8.693, 7.995, 24.706], [8.692, 10.437, 24.764], [6.884, 2.523, 20.562], [3.48, 1.387, 19.338], [0.109, 6.867, 19.121], [10.444, 2.788, 22.756], [8.847, 0.078, 19.21], [0.056, 8.237, 20.644], [3.614, 2.861, 20.677], [7.79, 8.76, 18.7], [5.194, 1.377, 23.235], [3.444, 8.039, 22.751], [1.693, 5.186, 24.761], [5.192, 5.186, 24.762], [4.819, 5.671, 19.347], [1.693, 1.376, 23.237], [8.694, 2.745, 24.71], [5.22, 9.26, 20.189], [5.393, 4.024, 20.446], [8.689, 5.186, 24.764], [6.942, 5.512, 22.948], [8.753, 9.296, 20.911], [6.946, 8.041, 22.75], [1.692, 7.994, 24.704], [6.945, 0.264, 22.947], [1.694, 10.435, 24.763], [3.422, 8.285, 20.631], [10.442, 4.04, 24.339], [1.687, 6.943, 21.171], [5.12, 6.864, 21.051], [8.777, 6.761, 20.992], [8.695, 1.377, 23.238], [10.441, 5.512, 22.95], [1.603, 5.764, 19.12], [5.641, 9.534, 17.238], [8.408, 3.933, 20.333], [3.451, 9.007, 12.303], [8.881, 6.389, 17.148], [8.128, 2.71, 13.796], [0.946, 10.321, 14.203], [3.172, 5.61, 12.426], [2.745, 1.548, 16.222], [1.579, 5.382, 17.587], [2.415, 0.267, 15.093], [1.484, 0.39, 12.584], [1.066, 8.768, 14.085], [7.996, 8.831, 15.768], [7.81, 7.827, 14.004], [4.162, 8.522, 17.258], [10.257, 6.448, 15.884], [6.388, 3.533, 17.271], [5.618, 8.496, 13.624], [3.237, 9.469, 18.422], [2.988, 4.553, 19.764], [0.353, 2.837, 13.846], [6.961, 0.616, 19.671], [0.67, 7.634, 16.352], [7.22, 0.629, 14.987], [1.619, 1.248, 17.401], [7.845, 4.166, 17.761]]}, "structure_after_r2SCAN": {"cell_angstrom": [10.5, 10.5, 30.0], "elements": "O O O O O O Si O O O O O Si Si O O Si O O Si O O Si Si O O O Si O Si Si O O O O O Si O O O Si O O Si Si Si O Si Si Si Si Si O O Si Si O O O O O Si O O Si O O O O O O O Hf O Hf Hf O Hf Hf Hf O Hf O O O O O O O Hf Hf O Hf Hf O O O O Hf O O O Hf O O O O Hf O O O O O Hf O O O Hf Hf Hf O Hf O O O Hf Hf O O O O O O O O O O Hf Hf O O O Hf O V O O O O O V Ge V O O O O O V Ge V V O O O O O O O O O", "tags": "110111010000111101000011111101010110011010100010111110011111100110000001211121212222122121212111212211212112111221112111122221221122122221211122111111111111111111111111111", "positions_angstrom": [[7.858, 4.586, 10.949], [8.675, 0.186, 17.36], [5.738, 10.232, 6.348], [4.175, 6.183, 13.702], [2.472, 2.774, 15.459], [4.356, 1.456, 10.828], [6.43, 6.566, 7.576], [2.572, 4.054, 13.196], [1.25, 0.537, 7.461], [0.655, 1.933, 5.341], [3.642, 8.702, 6.786], [6.142, 5.999, 9.098], [6.889, 1.811, 14.464], [4.963, 6.566, 10.09], [10.066, 1.267, 9.121], [5.868, 10.136, 11.769], [0.728, 7.141, 7.977], [2.277, 2.01, 9.425], [9.621, 7.134, 5.431], [8.644, 1.46, 8.316], [10.139, 5.967, 7.735], [3.02, 0.403, 5.668], [4.949, 7.215, 14.664], [8.554, 10.162, 15.862], [0.794, 4.841, 15.196], [9.353, 2.518, 11.508], [9.631, 6.598, 11.276], [1.564, 3.631, 14.416], [0.461, 9.756, 5.236], [5.123, 8.776, 12.178], [0.999, 1.764, 8.498], [4.193, 5.42, 10.985], [2.16, 6.698, 7.325], [1.012, 7.143, 9.537], [6.786, 2.136, 11.278], [4.944, 6.432, 6.862], [1.363, 0.512, 5.845], [7.927, 2.644, 9.138], [9.981, -0.107, 15.069], [7.773, 0.113, 8.089], [3.404, 0.859, 9.649], [8.379, 9.39, 5.919], [6.336, 6.768, 15.406], [7.14, 9.61, 6.976], [4.124, 10.233, 6.726], [3.674, 7.267, 7.497], [5.62, 1.636, 13.433], [10.28, 2.947, 6.326], [0.65, 7.106, 11.091], [8.616, 5.571, 12.002], [2.134, 9.568, 11.69], [8.005, 2.988, 10.705], [8.37, 8.826, 13.238], [0.056, 8.493, 7.382], [9.87, 8.713, 5.929], [5.617, 1.231, 11.841], [0.841, 8.635, 11.528], [1.693, 6.226, 11.944], [6.425, 2.752, 15.698], [7.511, 6.36, 12.885], [9.491, 4.636, 12.99], [9.252, 5.818, 6.378], [8.962, 2.128, 6.864], [5.566, 7.654, 11.119], [9.517, 3.02, 13.054], [9.746, 4.379, 5.735], [3.961, 7.389, 9.092], [6.796, 8.162, 7.64], [7.65, 5.815, 6.784], [4.055, 0.388, 8.219], [0.745, 3.134, 7.641], [2.577, 10.102, 10.235], [5.317, 6.298, 23.36], [0.416, 4.203, 19.862], [5.29, 0.067, 18.85], [7.196, 7.303, 17.345], [5.316, 2.414, 24.833], [7.179, 7.801, 20.651], [3.566, 3.71, 24.463], [1.719, 0.146, 19.433], [1.817, 2.415, 24.836], [7.068, 8.961, 24.461], [10.567, -0.069, 23.075], [7.066, 2.46, 22.879], [0.243, 9.211, 19.167], [5.319, 7.666, 24.831], [5.316, 10.106, 24.885], [10.463, 1.232, 19.344], [3.565, 2.459, 22.878], [9.018, 5.237, 19.342], [3.567, 8.961, 24.461], [8.82, 1.241, 21.283], [7.064, 3.71, 24.463], [10.351, 2.548, 20.806], [1.989, 9.213, 20.943], [4.349, 1.041, 16.937], [3.567, -0.068, 23.071], [5.246, 6.887, 17.949], [8.815, 6.296, 23.361], [10.57, 7.711, 22.875], [3.218, 6.601, 19.26], [5.369, 4.367, 17.695], [10.567, 8.958, 24.462], [1.778, 1.594, 21.141], [3.568, 5.183, 23.074], [9.389, 6.784, 14.624], [5.282, 1.267, 21.316], [1.816, 6.296, 23.359], [6.179, 2.041, 18.594], [3.852, 7.805, 15.722], [7.107, 6.083, 19.283], [8.817, 7.665, 24.832], [8.816, 10.107, 24.89], [7.006, 2.198, 20.698], [3.602, 1.07, 19.457], [0.233, 6.535, 19.225], [10.568, 2.458, 22.881], [8.96, -0.247, 19.306], [0.175, 7.902, 20.757], [3.732, 2.536, 20.805], [7.885, 8.442, 18.801], [5.318, 1.047, 23.36], [3.568, 7.71, 22.876], [1.816, 4.856, 24.886], [5.316, 4.856, 24.888], [4.941, 5.347, 19.464], [1.817, 1.046, 23.363], [8.818, 2.416, 24.836], [5.344, 8.934, 20.298], [5.514, 3.695, 20.553], [8.813, 4.856, 24.889], [7.065, 5.182, 23.073], [8.865, 8.962, 21.012], [7.07, 7.711, 22.876], [1.816, 7.665, 24.83], [7.069, -0.066, 23.073], [1.818, 10.106, 24.888], [3.544, 7.956, 20.761], [10.566, 3.71, 24.465], [1.807, 6.607, 21.293], [5.244, 6.535, 21.168], [8.895, 6.425, 21.106], [8.819, 1.048, 23.364], [10.564, 5.183, 23.075], [1.728, 5.424, 19.246], [5.748, 9.247, 17.345], [8.532, 3.6, 20.442], [3.5, 8.872, 12.272], [8.974, 6.095, 17.232], [8.2, 2.508, 13.827], [1.049, 10.012, 14.318], [3.181, 5.496, 12.437], [2.838, 1.254, 16.308], [1.74, 5.018, 17.72], [2.503, -0.105, 15.262], [1.581, 0.188, 12.744], [1.151, 8.46, 14.146], [8.083, 8.575, 15.875], [7.898, 7.614, 14.121], [4.271, 8.237, 17.36], [10.324, 6.16, 15.963], [6.549, 3.218, 17.386], [5.631, 8.364, 13.681], [3.346, 9.155, 18.542], [3.121, 4.227, 19.89], [0.405, 2.639, 13.792], [7.084, 0.307, 19.787], [0.776, 7.313, 16.439], [7.359, 0.386, 15.034], [1.746, 0.991, 17.529], [8.022, 3.83, 17.87]]}, "run_times": ["melt and quench of 2 cells with the learned potential PET-MAD, 64 runs (171 atoms): 2,425 to 5,981 s each on 4 vCPUs (AMD EPYC, Intel Xeon).", "r²SCAN relaxation, 128 runs (171 atoms): 120 to 1,253 s each on 16 vCPUs (AMD EPYC, Intel Xeon).", "HSE06 single point, 4 runs (171 atoms): 640 to 1,909 s each on 16 vCPUs (AMD EPYC, Intel Xeon)."]}